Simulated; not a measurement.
{"formula": "Ba2ZnSb2", "space_group": "Ibam", "property": "orbital make-up of the electronic states", "method": {"name": "r²SCAN+rVV10, with Löwdin's projections of the states", "program": "our DFT code", "known_error": "In our tests on 61 crystals, our DFT code and VASP agreed within 0.05 eV on a centre and 1 point on a share nine times in ten, but another choice of orbitals often changes a share by 10 to 60% of itself, and typically moves a centre by 0.1 eV, or by 0.3 for an early metal's d and 0.7 for a metal's p."}, "notes": ["Our DFT code projects the states on free atoms' orbitals, made orthogonal by Löwdin's method, and our own script averages over energy, so counts and shares are approximate.", "A shell's centre is the mean energy of the middle 80% of its filled states, over all its element's atoms, and its marks are the means around their 10% and 90% points. Its count includes its share of the bonds, so a formally empty shell has one too.", "In our tests against measurement (in arXiv:1505.05245 and arXiv:2007.11150), r²SCAN put the d states of Zn and Cd 1.6 to 3.2 eV too high.", "Energies are from the valence-band top, and states are counted down to −17 eV. A shell may have gaps between its marks, so its centre is a mean and needn't be a level. Weight in a distant band can pull a mark far out, and the centre too.", "The shares of the highest filled and the lowest empty state are means over any states that are degenerate with them. Those within 0.3 eV can differ, since a flatter band nearby can outweigh that state.", "The rest of the states lies in shells that aren't named, such as most elements' outer s, or in no orbital, as between the atoms. Most metals' empty p shells aren't projected on, so their neighbours' counts and shares take in part of that weight.", "The empty d shell of Ba is projected on for the shares, and not for the counts.", "The d shell of Ba is wide enough to take in part of the neighbours' states, so its weight in the filled states can be too high.", "These states are calculated without spin–orbit coupling, which would split Ba 5p and Sb 5p.", "The remaining notes are on the crystal's structure and ground state.", "Without spin–orbit coupling, a narrow gap in r²SCAN+rVV10 of a compound of Sb, Te, Hg or Tl can be too wide as well as too narrow.", "With spin–orbit coupling a gap in r²SCAN+rVV10 is usually too narrow, so it needn't be nearer the real one than the gap without."], "structure": {"cell": {"a": 7.197, "b": 14.161, "c": 6.967}, "sites": [["Ba", "8j", 0.2038, 0.3632, 0], ["Zn", "4a", 0, 0, 0.25], ["Sb", "8j", 0.2054, 0.1104, 0]], "relaxed_in": "r²SCAN+rVV10", "starting_structure": "a measured one from the Crystallography Open Database"}, "values": {"filled_shells": {"Ba 5p": {"electrons_per_atom": 6.0, "centre_eV": -13.65, "lower_mark_eV": -13.8, "upper_mark_eV": -13.4}, "Zn 3d": {"electrons_per_atom": 10.0, "centre_eV": -7.26, "lower_mark_eV": -7.6, "upper_mark_eV": -7.1}, "Sb 5s": {"electrons_per_atom": 1.8, "centre_eV": -8.62, "lower_mark_eV": -9.3, "upper_mark_eV": -6.0}, "Sb 5p": {"electrons_per_atom": 4.8, "centre_eV": -1.61, "lower_mark_eV": -3.8, "upper_mark_eV": -0.6}}, "shares_within_0.3_eV_of_the_valence_band_top_percent": {"Sb 5p": 85, "Ba 5d": 10, "Zn 3d": 1, "the rest": 4}, "shares_within_0.3_eV_of_the_conduction_band_bottom_percent": {"Ba 5d": 56, "Sb 5p": 24, "the rest": 20}, "shares_of_the_highest_filled_state_percent": {"Sb 5p": 92, "Ba 5d": 2, "Zn 3d": 1, "Sb 5s": 1, "the rest": 3}, "shares_of_the_lowest_empty_state_percent": {"Ba 5d": 64, "Sb 5p": 26, "the rest": 10}}, "ground_state": {"method": "r²SCAN+rVV10", "program": "our DFT code", "energy_above_hull_meV_per_atom": 0, "magnetic_order": "none"}, "notes_on_the_results": {"notes": ["The highest energy at which Ba 5p holds most of the states is −13.49 eV, and the next band begins 3.80 eV above that."]}, "run_times": {"this_property": ["Our DFT code, r²SCAN+rVV10 single point with density of states, 2 runs (10 atoms, 5×5×5 k-mesh, 9×9×9 k-mesh for the density of states): 29 to 35 s each on 16 vCPUs.", "Of these, the runs added for the analysis of the shells used 9.3 vCPU-minutes.", "Of these, the runs added for the analysis of the band edges used 7.7 vCPU-minutes."]}}